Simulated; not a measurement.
{"formula": "Sr2CuFeO3S", "space_group": "P4/nmm", "property": "relaxed structure and formation energy", "method": {"name": "r²SCAN", "program": "dft", "known_error": "On oxides and halides in our tests, it missed measured formation enthalpies by 0.07 eV per atom and volumes by 1% on average. Its competing phases and elements may have used any of our builds. Put on one zero, their energies agreed within 0.13 meV per atom in nine of ten, but about one magnetic run in fifty ended in another state."}, "notes": ["A learned potential took the relaxation's first steps, and DFT finished it. No distortion of lower symmetry was looked for, except any that an order of spins or orbitals brings, so the crystal may be unstable against one.", "The hull is built from a list of measured and predicted phases of these elements, in the same method. Most of those were relaxed by a learned potential and then loosely by DFT, which in a few left the potential's cell as it was.", "In our tests the cohesive energies of 22 transition metals missed by 0.4 eV per atom on average, and a compound carries its elements' errors in proportion.", "A label such as Sr1 counts that element's sites, in the structure's order.", "Our list of phases has no other structure of this formula, so none was compared.", "Its gap is called direct or indirect in the zone of the magnetic cell, which is twice as large as the crystal's primitive cell and folds its bands.", "r²SCAN can choose the wrong magnetic order, or give one to a crystal that really has none."], "caution": "Some of these results are doubtful; see the notes after them.", "values": {"formation_energy_eV_per_atom": -2.114, "energy_above_hull_meV_per_atom": 0, "cohesive_energy_eV_per_atom": 5.07, "band_gap_eV": 0.99, "gap_is_direct": true, "least_direct_gap_eV": 0.99, "density_g_per_cm3": 5.26, "volume_Å3_per_atom": 14.79, "magnetic_order": "antiferromagnetic", "kind_of_order_is_decided_in_this_method": true, "net_moment_μB_per_formula_unit": 0.0, "dimensions_of_bonding": 3, "is_polar": false, "nearest_neighbours_Å": {"Fe–O": 1.9, "Cu–S": 2.4, "Sr–O": 2.46}, "neighbours": {"Sr1": "4 O at 2.54 Å and 4 S at 3.12 Å", "Sr2": "9 O (1 at 2.46, 4 at 2.74 and 4 at 2.76 Å)", "Cu": "4 S at 2.40 Å and 4 Cu at 2.75 Å [CuS₄ tetrahedron]", "Fe": "5 O (1 at 1.90 and 4 at 1.97 Å) [FeO₅ square pyramid]", "O1": "1 Fe at 1.90 Å and 5 Sr (1 at 2.46 and 4 at 2.76 Å)", "O2": "2 Fe at 1.97 Å (160° apart) and 4 Sr (2 at 2.54 and 2 at 2.74 Å)", "S": "4 Cu at 2.40 Å and 4 Sr at 3.12 Å"}, "shortest_distances_of_other_pairs_Å": {"Sr–Fe": 3.17, "Sr–Cu": 3.48, "Sr–Sr": 3.57, "Fe–Fe": 3.88}, "lowest_mixture_of_other_formulas": [{"formula": "Sr2Fe2O5", "space_group": "Ima2", "share_of_atoms": 0.562, "formation_energy_eV_per_atom": -2.388}, {"formula": "SrS", "space_group": "Fm-3m", "share_of_atoms": 0.219, "formation_energy_eV_per_atom": -2.464, "structure_is_from": "the Materials Project"}, {"formula": "Cu", "share_of_atoms": 0.125}, {"formula": "SrSO4", "space_group": "Pnma", "share_of_atoms": 0.094, "formation_energy_eV_per_atom": -2.422, "structure_is_from": "the Materials Project"}], "energy_above_that_mixture_meV_per_atom": -5}, "structure": {"origin_choice": 2, "cell": {"a": 3.883, "c": 15.69}, "sites": [["Sr", "2c", 0.25, 0.25, 0.1842], ["Sr", "2c", 0.25, 0.25, 0.4118], ["Cu", "2a", 0.75, 0.25, 0], ["Fe", "2c", 0.25, 0.25, 0.6897], ["O", "2c", 0.25, 0.25, 0.5687], ["O", "4f", 0.75, 0.25, 0.2884], ["S", "2c", 0.25, 0.25, 0.9102]], "relaxed_in": "r²SCAN", "before_relaxation": {"source": "a calculated one from the Materials Project", "space_group": "P4/nmm", "origin_choice": 2, "cell": {"a": 3.952, "c": 15.75}, "sites": [["Sr", "2c", 0.25, 0.25, 0.1842], ["Sr", "2c", 0.25, 0.25, 0.4123], ["Cu", "2a", 0.75, 0.25, 0], ["Fe", "2c", 0.25, 0.25, 0.6904], ["O", "2c", 0.25, 0.25, 0.5679], ["O", "4f", 0.75, 0.25, 0.2883], ["S", "2c", 0.25, 0.25, 0.9103]]}}, "notes_on_the_results": {"notes": ["Through its 4 O and 4 S, Sr1 shares faces with 5 Sr, edges with 4 Cu and 4 Fe, and corners with 8 Sr and 8 Cu. Through its 9 O, Sr2 shares faces with 5 Sr and 4 Fe, edges with 4 Sr, and corners with 8 Sr and 1 Fe. Through its 4 S, Cu shares edges with 4 Sr and 4 Cu, and corners with 8 Sr and 4 Cu (Cu–S–Cu 108°). Through its 5 O, Fe shares faces with 4 Sr, edges with 4 Sr, and corners with 1 Sr and 4 Fe (Fe–O–Fe 160°).", "The formation energy is relative to fcc Sr (ferromagnetic in r²SCAN, unlike the real metal; the moments lower that metal by about 8 meV per Sr atom), fcc Cu, ferromagnetic bcc Fe, O₂ molecules and orthorhombic S₈.", "The relaxed crystal is itself among the listed phases, one from the Materials Project, and the Materials Project or the COD lists a sample in its space group.", "Without a U, the gap in r²SCAN of a compound with moments on an open d shell can be several times too narrow."]}, "run_times": {"relaxation_and_ground_state": ["r²SCAN single point, 12 runs: from 6 s (16 atoms, 32 k-points, spin-polarised) to 2.4 min (32 atoms, 98 k-points, spin-polarised, light settings) on 4 vCPUs, summing to 13 min.", "r²SCAN relaxation, 2 runs (spin-polarised): 13 s (16 atoms, 196 k-points, 6 steps) and 47 s (32 atoms, 36 k-points, 2 steps) on 16 vCPUs.", "r²SCAN relaxation (32 atoms, 16 k-points, spin-polarised, 5 steps): 43 s on 4 vCPUs (AMD EPYC 9R45).", "r²SCAN single point with band energies (32 atoms, 100 k-points, bands at 66 k-points, spin-polarised): 5 s on one H100 GPU.", "r²SCAN single point with band energies (32 atoms, 100 k-points, bands at 15 k-points, spin-polarised): 3.1 min on 4 vCPUs (Intel Xeon Platinum 8488C).", "Together these used 83 vCPU-minutes and 5 s of an H100."]}}